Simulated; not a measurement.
{"step": "CoCl2* → CoCl* + Cl*", "covered_by": "I*, 7 in the cell, or 6.3 a nm²", "face": "CoSi₂(111)", "about": "Part of a network of reactions for the thermal atomic layer deposition of CoSi2 on itself. The slab was cut from the crystal at rev-vdW-DF2's lattice (a = 5.349 Å), and is 10.7 Å thick, with its lowest 50% of atoms held and Si outermost. In rev-vdW-DF2 it had the lowest surface energy of 18 endings of 9 low-index faces that aren't polar, each in its smallest cell, at chemical potentials midway between those of the film's equilibria with its two neighbouring solids. In rev-vdW-DF2's tests of this slab with Cl, CO and an adatom, a finer k-mesh than the energies' moved an energy of adsorption by up to 0.02 eV (1.6%), a wider cell (where the site was the same) by 0.01 eV (1.2%), and more held layers by 0.09 eV (7.5%), where the percentages are of those energies' mean size.", "method": "Plane-wave PAW DFT in our DFT code. rev-vdW-DF2 made the structures and vibrations, from starts that learned potentials proposed, and r²SCAN+rVV10, optB88-vdW and RPBE are single points on those structures. optB88-vdW is close kin to rev-vdW-DF2, so their agreement shows little. RPBE has no dispersion, so it binds large fragments too weakly, to the slab and to each other. A star marks what is adsorbed. Energies are electronic, with no zero-point energy unless they say so. PET-MAD ran with D3 dispersion. The slab is Co36Si72, with its lowest 54 atoms held, in a cell of 1.12 nm² by 27.5 Å, with a dipole correction. Its k-mesh is 2×2 shifted for structures and 3×3 shifted for energies, which are extrapolated from a Gaussian smearing of 0.2 eV. Each energy had a search for lower electronic states. rev-vdW-DF2's also tested for a magnet, and the other methods have spin only where it found one. In a bond or a structure the slab's atoms are marked (s) and the layer's (l), and z is from the slab's highest atom under the layer alone. Atoms count as bonded within 1.22 times the sum of their covalent radii plus 0.1 Å, and hollows of different stacking aren't told apart. Wavenumbers are with the slab held still, so by the reduced mass the stretch of a bond to one of its atoms is too low, by up to about half where that atom is much the lighter. The layer is held still too, so the stretch of a heavy atom's bond to one of its light atoms can be several times too low. The layer's copies are spectators, and whatever the equation names is added to them. Every structure has that same count, which stay whole on the slab but are arranged anew, and its energy is taken against the layer alone, as its own search arranged it, which needn't be the lowest way. What is added can squeeze the spectators into the rest of a small cell, which can cost more than on a wide face at this coverage. Only a metal atom that is added, bare or in a complex, may bond to spectators, and not if one of its ligands is their like. Any other bond to one counts as another species, and so as another step. Whether such a layer would form, or last at a process's temperature, isn't tested here. Each reactant and product is at its lowest found, in a cell of its own with the whole layer. But CoCl2* was sought by landing the free molecule, so a lower form may lie behind a barrier. A path may pass through such a form, and the values still count from the given one.", "the_layer_alone_in_rev-vdW-DF2": {"copies_by_their_bonds": {"I to 1 Co and 1 Si": 7}}, "search": "The learned potential PET-MAD began 18 scans and 40 guesses with the bonds half made, tried tops in 112 further arrangements of the spectators, and refined the lowest. DFT tried 2 of its lowest paths, and a lower one may exist. Moves between sites, of the spectators too, are taken to be faster than the step.", "known_errors": ["Against 15 barriers of small molecules on Ru, Rh, Ir and NiAl, derived from measurements (three are those of functionals that match molecular beams, one of them RPBE), the mean absolute error was 0.41 eV (46% of the mean size) in rev-vdW-DF2, 0.50 (55%) in r²SCAN+rVV10, 0.35 (39%) in optB88-vdW and 0.16 (18%) in RPBE. On average rev-vdW-DF2 put the 7 from the gas 0.56 eV (77%) too low, the 5 splittings on the surface 0.29 eV (31%) too low and the 3 recombinations 0.28 eV (22%) too high. In rev-vdW-DF2, 29 differences between them of over 0.2 eV (0.87 on average) were 58% off, and 86% had the right sign. So rev-vdW-DF2 missed our pass mark (0.2 eV and 25%, with differences under 50% off and 85% right in sign). RPBE met it. Trends between faces are barely tested. No measured case had a halogen, a precursor or a large ligand, or was on Mo or a silicide.", "In all 26 whole reactions that were checked against tabulated enthalpies (of metal halides, carbonyls and RuO₄), all four methods put the way from the gaseous precursor to the film too far uphill, by a mean 1.6 to 1.9 eV a molecule (47% to 57% of the mean size). Their spread doesn't show this error, and how it's shared among the steps is unknown.", "That check is of clean faces. Among spectators only two values were checked, water's binding among O on Ru and CO's barrier to burning among O on Rh (with 0.44 of a layer, against the measured 0.5), and the mean absolute error was 0.18 eV (20% of the mean size) in rev-vdW-DF2, 0.33 (37%) in r²SCAN+rVV10, 0.18 (21%) in optB88-vdW and 0.27 (30%) in RPBE. These are too few for a pass.", "A lower arrangement may exist. A fragment that is no step's reactant has seldom had such a start.", "Of 161 random states and tops on covered faces, a search twice as long from another seed found one lower by over 0.1 eV for 29 (18%), by 1.12 eV at most, and only a higher one for 25. It found one for 1 of the 2 that had none.", "In 14 random cases with no spin in the narrower cells, VASP's r²SCAN+rVV10 gave the saddles' heights over their two ends within 0.008 eV of this program's on average (1.0% of their mean size), and 0.04 eV at worst."], "outcome": "The top is a saddle that was converged on DFT's forces, with a negative curvature along its mode. DFT relaxations from its two sides gave the structures before and after it. Those could stop at 0.05 eV/Å, so either may be a shelf and no true minimum.", "top_above_the_reactants_eV": {"covered": {"rev-vdW-DF2": 0.9, "r²SCAN+rVV10": 1.0, "optB88-vdW": 0.99, "RPBE": 0.98, "range": "0.10 eV, 10% of their mean size (0.10 eV without RPBE)"}, "clean": {"rev-vdW-DF2": 0.24, "r²SCAN+rVV10": 0.3, "optB88-vdW": 0.26, "RPBE": 0.31}}, "top_above_the_free_molecule_eV": {"covered": {"rev-vdW-DF2": -1.84, "r²SCAN+rVV10": -1.15, "optB88-vdW": -1.55, "RPBE": 0.06, "range": "1.90 eV, 165% of their mean size (0.69 eV without RPBE)", "signs": "differ, but only by RPBE's"}, "clean": {"rev-vdW-DF2": -3.31, "r²SCAN+rVV10": -2.69, "optB88-vdW": -3.11, "RPBE": -2.06}}, "top_above_the_products_eV": {"covered": {"rev-vdW-DF2": 1.39, "r²SCAN+rVV10": 1.41, "optB88-vdW": 1.53, "RPBE": 1.45, "range": "0.14 eV, 10% of their mean size (0.14 eV without RPBE)"}, "clean": {"rev-vdW-DF2": 0.3, "r²SCAN+rVV10": 0.37, "optB88-vdW": 0.3, "RPBE": 0.36}}, "reaction_energy_eV": {"covered": {"rev-vdW-DF2": -0.49, "r²SCAN+rVV10": -0.41, "optB88-vdW": -0.54, "RPBE": -0.47, "range": "0.13 eV, 27% of their mean size (0.13 eV without RPBE)", "signs": "agree"}, "clean": {"rev-vdW-DF2": -0.06, "r²SCAN+rVV10": -0.07, "optB88-vdW": -0.04, "RPBE": -0.05}}, "rise_of_the_top_from_the_clean_face_eV": {"rev-vdW-DF2": 1.47, "r²SCAN+rVV10": 1.53, "optB88-vdW": 1.56, "RPBE": 2.12, "range": "0.65 eV, 39% of their mean size (0.09 eV without RPBE)", "signs": "agree"}, "entrance": "PET-MAD pressed the molecule through the layer onto the slab and lifted it off in several ways, and DFT relaxed only the highest point of the lowest one or two, with the height of its centre held and springs that keep its bonds from stretching far, which can raise it. A point whose layer then moved by over 0.8 Å is passed over, so the easiest way in may be lower. It lay 4.6 Å from the slab, and at -1.22 eV against the free molecule in rev-vdW-DF2. So no clear barrier over the gas was seen, but the potential may hide one further in. The layer moved by up to 0.3 Å in that relaxation, so a point further in may lie higher.", "rates": {"about": "By transition-state theory, at kT/h over the highest in free energy of the top and the two sides, with no tunnelling, diffusion or count of equivalent paths. Where two fragments meet, a constant is per site, and is to be multiplied by both coverages. The adsorbate's atoms vibrate harmonically on a rigid slab, with imaginary modes and those under 50 cm⁻¹ raised to that, which understates the entropy of what is loosely bound. They leave out the layer's own vibrations and the entropy of its arrangements.", "°C": [200, 300, 400], "forward": {"rev-vdW-DF2_zero_point_change_to_the_top_eV": -0.02, "rev-vdW-DF2_prefactor_over_the_top_at_300_°C_per_s": "8.6e+12", "log10_rate_constant_per_s": {"rev-vdW-DF2": [3.5, 5.2, 6.4], "r²SCAN+rVV10": [2.4, 4.3, 5.6], "optB88-vdW": [2.6, 4.4, 5.7], "RPBE": [2.7, 4.5, 5.8], "range": [1.1, 0.9, 0.8], "range_without_RPBE": [1.1, 0.9, 0.8]}}, "backward": {"rev-vdW-DF2_zero_point_change_to_the_top_eV": -0.02, "rev-vdW-DF2_prefactor_over_the_top_at_300_°C_per_s": "1.3e+13", "log10_rate_constant_per_s": {"rev-vdW-DF2": [-1.5, 1.1, 2.9], "r²SCAN+rVV10": [-1.7, 0.9, 2.7], "optB88-vdW": [-2.9, -0.1, 1.9], "RPBE": [-2.1, 0.6, 2.4], "range": [1.4, 1.2, 1.0], "range_without_RPBE": [1.4, 1.2, 1.0]}}, "from_the_gas": {"about": "Of an ideal gas that is trapped at every collision, and then either leaves or takes this step, on 15 sites a nm². It assumes a free way to where the path begins, which may be a ready hole in the layer, so the real chance may be orders of magnitude lower.", "collisions_per_site_and_s_at_10_Pa": [7100.0, 6400.0, 5900.0], "log10_chance_per_collision_if_the_way_in_is_free": {"rev-vdW-DF2": [0.0, 0.0, 0.0], "r²SCAN+rVV10": [0.0, 0.0, 0.0], "optB88-vdW": [0.0, 0.0, 0.0], "RPBE": [-6.5, -6.2, -6.0], "range": [6.5, 6.2, 6.0], "range_without_RPBE": [0.0, 0.0, 0.0]}}}, "in_rev-vdW-DF2": {"apart": {"CoCl2*": "Co to 3 Co and 4 Si; Cl to 1 Si (×2); Co to a spectator's I", "CoCl*": "Co to 3 Co and 4 Si; Cl to 1 Si; Co to a spectator's I", "Cl*": "Cl to 1 Co and 1 Si"}, "along_the_path": {"before": {"eV_against_the_top_on_the_structures_mesh": -0.88, "parting_Co1–Cl2_Å": 2.31, "bonded": "Co to 3 Co and 4 Si; Cl to 1 Si (×2)"}, "top": {"eV_against_the_top_on_the_structures_mesh": 0.0, "parting_Co1–Cl2_Å": 3.03, "bonded": "Co to 3 Co and 4 Si; Cl to 1 Co and 1 Si; Co to a spectator's I"}, "after": {"eV_against_the_top_on_the_structures_mesh": -0.29, "parting_Co1–Cl2_Å": 3.4, "bonded": "Co to 3 Co and 4 Si; Cl to 1 Co and 1 Si; Co to a spectator's I"}}, "at_the_top": {"bonds_to_the_slab_Å": {"Co1–Si(s)": [2.23, 2.38, 2.49, 2.52], "Co1–Co(s)": [2.59, 2.75, 2.79], "Cl2–Co(s)": [2.37], "Cl2–Si(s)": [2.44]}, "own_bonds_Å": {"Co1–Cl3": 2.21}, "bader_charge_e": -0.97, "bader_charges_e": {"Co1": 0.13, "Cl2": -0.55, "Cl3": -0.56}, "work_function_eV": {"the_layer_alone": 4.33, "with_it": 4.7}, "wavenumbers_cm-1": "44 88 115 137 151 154 195 215 319", "to_the_nearest_spectators_Å": ["Co1–I(l) 2.67", "Cl2–I(l) 3.38", "Cl2–I(l) 3.50"], "structure_Å": "Co1 0.00 0.00 0.94; Cl2 0.31 2.91 1.73; Cl3 -1.13 -0.43 2.80; Si(s) -0.19 0.24 -1.53; Co(s) -2.03 -0.85 -0.72; Co(s) -0.17 2.37 -0.52; Co(s) 1.69 -0.87 -0.82; Si(s) 1.73 1.25 -0.12; Si(s) -2.01 1.23 0.06; Si(s) -0.18 -1.96 -0.11; Si(s) -0.14 4.60 0.03; I(l) 2.17 -0.87 2.25; I(l) -1.49 5.74 2.14; I(l) 2.46 5.66 2.06"}}, "doubts": ["Some of these results are doubtful; see the notes after them."], "notes_on_the_results": {"doubts": ["On a rigid slab the saddle has no imaginary mode, so its lowest one is left out of the rates."]}, "run_times": ["a search for a fragment's layers with the learned potential PET-MAD (119 atoms): 2,226 s on 16 vCPUs (AMD EPYC).", "anneals by molecular dynamics, and relaxations with a learned potential, and not DFT (115 atoms): 109 s on one shared H100.", "relaxations with a learned potential, and not DFT (115 atoms): 2 s on one shared H100.", "rev-vdW-DF2 relaxation of a slab in our DFT code, 5 runs (115 atoms): 82 to 122 s each on 16 vCPUs (AMD EPYC).", "rev-vdW-DF2 single point on a slab in our DFT code, with a search for lower electronic states, 3 runs (115 to 118 atoms): 27 to 503 s each on 16 vCPUs (AMD EPYC).", "a search for a fragment's poses with the learned potential PET-MAD (111 atoms): 1,272 s on 16 vCPUs (AMD EPYC).", "a search for a step's saddles with the learned potential PET-MAD, 2 runs (111 to 118 atoms): 918 to 1,420 s each on 16 vCPUs (AMD EPYC, Intel Xeon).", "a search for a fragment's poses among spectators with the learned potential PET-MAD (118 atoms): 989 s on 16 vCPUs (Intel Xeon).", "rev-vdW-DF2 search for a saddle and its ends in our DFT code, with the learned potential PET-MAD choosing the steps (118 atoms): 1,125 s on 16 vCPUs (Intel Xeon).", "r²SCAN+rVV10 single point on a slab in our DFT code, with a search for lower electronic states, 2 runs (115 to 118 atoms): 247 to 366 s each on 16 vCPUs (AMD EPYC, Intel Xeon).", "optB88-vdW single point on a slab in our DFT code, with a search for lower electronic states, 2 runs (115 to 118 atoms): 77 to 86 s each on 16 vCPUs (AMD EPYC, Intel Xeon).", "RPBE single point on a slab in our DFT code, with a search for lower electronic states, 2 runs (115 to 118 atoms): 45 to 72 s each on 16 vCPUs (AMD EPYC).", "rev-vdW-DF2 force constants of an adsorbate by finite differences in our DFT code (118 atoms): 293 s on 16 vCPUs (AMD EPYC)."]}